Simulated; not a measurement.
{"material": "amorphous Ti₈₄Ga₁₆ oxide", "family": "optical oxide films and glasses", "design": {"base": "Ti", "second": "Ga", "second_percent": 16, "third": null, "third_percent": 0, "fourth": null, "fourth_percent": 0}, "nominal_atomic_percent": {"Ga": 5.48, "O": 65.75, "Ti": 28.77}, "method": "One cell of this glass, which learned potentials quenched from the melt and DFT then relaxed. One cell's values scatter about the glass's. Springs kept the hot anions from pairing. So fast a quench leaves more disorder than a real glass has, and the composition may really crystallise or unmix. VASP then calculated the cells in r²SCAN+rVV10 at one k-point, without spin. A cell counts as relaxed if no force is over 0.15 eV/Å. A learned potential proposes how the ions follow a strain or a field, and directions in which it slides are pinned. That can leave one cell's modulus a fifth too high. The moduli are Voigt's averages, an upper bound. Neighbours are counted within 1.32 times the cation's usual distance to its three nearest anions, and their means are over the cations. The mean bond length averages each kind of bond's median. The formation energy is from the elements' crystals and molecules, whose runs had their own cutoff and k-meshes, with no correction. The electrons' responses are plain r²SCAN's. The spectrum is of independent electrons on a finer mesh, with the empty bands raised by HSE06's shift. Tauc's line is fitted where α is 30,000 to 200,000 per cm, and no gap is given where it ends well below the cells' lowest transitions. The index is at 633 nm, from ε∞ in a finite field, with that spectrum's dispersion.", "check_against_measurements": {"summary": "Against measurements on dense films and bulk glasses of oxides and oxynitrides, this method's mean error, and its root-mean-square error in a change, were: density 1% low and 5% (45 cases); Young's modulus 18% low and 21% (29 cases); index 1% high and 3% (34 cases); dielectric constant κ 3% low and 37% (76 cases); Tauc gap 13% low and 23% (31 cases, and 1 with no value). Over amorphous materials of all sorts, they were 1% high and 2% for 50 bond lengths, and 1% high and 13% for 53 coordination numbers. No formation energy or thermal conductivity was compared.", "properties": {"density": {"bar": "met", "least_change_taken_as_resolved": "12%"}, "Young's modulus": {"bar": "missed, with an error in a change of 21% (23% among films), against a bar of 11% and 64% for predicting no change", "least_change_taken_as_resolved": "26%"}, "refractive index": {"bar": "missed, with an error in a change of 4.1% among films, against a bar of 3.5% and 19% for predicting no change", "least_change_taken_as_resolved": "7%"}, "dielectric constant κ": {"bar": "missed, with an error in a change of 37% (45% among films), against a bar of 15% and 90% for predicting no change", "least_change_taken_as_resolved": "57%"}, "Tauc gap": {"bar": "missed, with an error in a change of 23%, against a bar of 9% and 39% for predicting no change", "least_change_taken_as_resolved": "26%"}, "mean bond length": {"bar": "missed, with an error in a change of 2.7% among films, against a bar of 2% and 22% for predicting no change", "least_change_taken_as_resolved": "4%"}, "mean coordination number": {"bar": "missed, with an error in a change of 13% (15% among films), against a bar of 10% and 69% for predicting no change", "least_change_taken_as_resolved": "17%"}}}, "atoms_in_the_cell": {"Ga": 6, "O": 65, "Ti": 28}, "density_g_per_cm3": 4.198, "youngs_modulus_gpa": 119.711, "mean_coordination": 5.471, "mean_bond_length_angstrom": 1.934, "formation_energy_ev_per_atom": -3.083, "static_dielectric_constant": 28.795, "refractive_index": 2.364, "tauc_gap_ev": 3.982, "bulk_modulus_gpa": 110.807, "shear_modulus_gpa": 45.347, "electronic_dielectric_constant": 5.263, "hse06_gap_between_levels_at_gamma_ev": 4.078, "failures": [], "structure_from_the_learned_potential": {"cubic_cell_side_angstrom": 10.338, "positions_angstrom": {"Ga": [[6.455, 2.331, 10.123], [9.058, 10.077, 6.16], [2.232, 5.025, 10.334], [5.627, 3.16, 2.708], [1.028, 0.35, 1.814], [4.829, 5.419, 4.701]], "O": [[9.42, 6.037, 6.442], [4.909, 8.525, 6.15], [5.411, 8.727, 1.436], [0.697, 6.696, 4.13], [5.442, 3.029, 8.794], [3.877, 5.529, 2.994], [2.29, 2.949, 8.087], [2.162, 6.856, 9.809], [9.899, 8.707, 5.223], [10.335, 1.045, 6.006], [8.045, 4.278, 7.148], [7.294, 9.923, 5.572], [3.548, 5.654, 7.937], [3.096, 8.78, 8.147], [2.84, 0.699, 2.117], [8.231, 2.535, 0.016], [3.755, 2.831, 2.917], [2.185, 7.991, 6.02], [7.802, 9.96, 2.097], [7.803, 8.024, 8.101], [0.907, 4.098, 3.717], [8.513, 7.376, 3.043], [6.925, 0.518, 9.74], [5.23, 0.493, 7.498], [8.782, 2.766, 4.558], [10.094, 7.284, 0.659], [5.884, 3.968, 4.373], [6.603, 4.454, 1.789], [2.659, 7.883, 2.733], [3.669, 3.945, 0.179], [4.215, 3.427, 6.727], [8.26, 5.198, 4.081], [9.884, 2.598, 8.649], [7.557, 7.324, 5.66], [6.441, 1.581, 3.405], [0.319, 9.028, 2.482], [6.261, 5.91, 8.873], [6.764, 2.216, 6.128], [1.681, 5.747, 1.644], [7.576, 7.061, 0.797], [0.561, 4.528, 9.648], [1.227, 5.524, 7.417], [5.921, 5.499, 6.389], [3.017, 5.311, 5.245], [8.903, 5.905, 8.836], [1.499, 2.863, 1.047], [1.823, 9.346, 0.372], [0.374, 3.537, 6.462], [4.223, 0.949, 5.189], [0.853, 1.364, 3.444], [10.081, 1.183, 0.779], [3.422, 1.205, 9.697], [8.453, 0.15, 7.851], [5.568, 8.641, 9.13], [8.984, 9.323, 10.199], [0.423, 7.987, 8.206], [2.169, 2.557, 5.304], [9.327, 4.454, 1.537], [0.604, 0.421, 8.752], [4.541, 6.537, 0.716], [2.345, 9.945, 4.64], [5.557, 9.644, 3.737], [2.607, 0.676, 7.28], [5.591, 6.983, 3.845], [5.4, 1.824, 1.204]], "Ti": [[3.254, 2.372, 1.021], [1.198, 8.503, 4.433], [1.983, 5.453, 3.465], [2.319, 10.14, 9.144], [6.588, 9.827, 8.253], [8.002, 5.492, 2.153], [4.068, 1.982, 7.884], [9.313, 7.707, 9.226], [5.085, 4.802, 7.928], [5.961, 7.279, 10.237], [2.356, 4.159, 6.566], [0.861, 1.814, 7.48], [6.072, 0.004, 2.08], [10.084, 3.214, 0.414], [6.19, 8.374, 4.949], [7.59, 6.262, 7.317], [9.918, 4.582, 7.914], [7.501, 3.719, 5.419], [2.867, 1.462, 3.942], [8.989, 0.819, 9.587], [6.066, 0.969, 5.069], [3.337, 9.547, 6.274], [4.367, 7.279, 2.375], [1.482, 7.619, 1.121], [8.905, 8.534, 1.718], [9.152, 6.685, 4.798], [2.044, 7.145, 7.902], [0.235, 2.598, 4.623]]}}, "structure_relaxed_by_dft": {"cubic_cell_side_angstrom": 10.345, "positions_angstrom": {"Ga": [[6.455, 2.39, 10.157], [9.078, 10.05, 6.175], [2.231, 5.079, 10.321], [5.595, 3.186, 2.712], [1.017, 0.352, 1.814], [4.842, 5.441, 4.717]], "O": [[9.424, 6.009, 6.416], [4.986, 8.61, 6.145], [5.381, 8.732, 1.432], [0.708, 6.68, 4.117], [5.427, 3.067, 8.817], [3.883, 5.526, 3.003], [2.283, 2.971, 8.081], [2.123, 6.9, 9.812], [9.96, 8.686, 5.247], [0.001, 1.023, 6.015], [8.036, 4.276, 7.157], [7.376, 9.948, 5.431], [3.596, 5.772, 8.015], [3.106, 8.792, 8.145], [2.854, 0.676, 2.143], [8.244, 2.588, 10.33], [3.729, 2.822, 2.949], [2.255, 7.963, 6.021], [7.767, 9.944, 2.078], [7.82, 8.03, 8.079], [0.922, 4.076, 3.743], [8.53, 7.368, 3.041], [6.93, 0.553, 9.793], [5.222, 0.512, 7.589], [8.785, 2.752, 4.563], [10.074, 7.294, 0.638], [5.889, 3.975, 4.387], [6.596, 4.449, 1.774], [2.653, 7.896, 2.756], [3.617, 3.941, 0.207], [4.208, 3.469, 6.75], [8.253, 5.19, 4.071], [9.904, 2.568, 8.655], [7.584, 7.336, 5.636], [6.447, 1.601, 3.362], [0.298, 9.023, 2.459], [6.307, 5.901, 8.878], [6.765, 2.195, 6.123], [1.675, 5.773, 1.648], [7.548, 7.055, 0.837], [0.558, 4.514, 9.672], [1.249, 5.501, 7.42], [5.913, 5.557, 6.402], [3.025, 5.303, 5.261], [8.94, 5.927, 8.818], [1.471, 2.79, 1.072], [1.826, 9.355, 0.392], [0.351, 3.513, 6.468], [4.253, 0.952, 5.218], [0.856, 1.343, 3.454], [10.033, 1.165, 0.789], [3.395, 1.213, 9.714], [8.42, 0.165, 7.845], [5.588, 8.625, 9.162], [8.966, 9.323, 10.177], [0.437, 8.014, 8.159], [2.15, 2.509, 5.341], [9.336, 4.481, 1.553], [0.612, 0.405, 8.765], [4.527, 6.518, 0.72], [2.373, 9.942, 4.673], [5.555, 9.66, 3.713], [2.621, 0.69, 7.295], [5.6, 7.004, 3.833], [5.356, 1.847, 1.192]], "Ti": [[3.241, 2.361, 1.036], [1.262, 8.468, 4.481], [1.989, 5.429, 3.463], [2.324, 10.134, 9.164], [6.585, 9.849, 8.32], [7.995, 5.5, 2.163], [4.064, 2.007, 7.913], [9.349, 7.739, 9.184], [5.08, 4.841, 7.935], [5.965, 7.228, 10.241], [2.319, 4.111, 6.514], [0.874, 1.778, 7.48], [6.043, 10.345, 2.036], [10.078, 3.224, 0.434], [6.238, 8.403, 4.91], [7.614, 6.279, 7.296], [9.924, 4.573, 7.915], [7.502, 3.703, 5.43], [2.873, 1.418, 3.955], [8.991, 0.856, 9.588], [6.097, 0.968, 5.006], [3.392, 9.573, 6.305], [4.356, 7.281, 2.371], [1.439, 7.642, 1.149], [8.895, 8.541, 1.695], [9.173, 6.676, 4.771], [2.075, 7.132, 7.894], [0.223, 2.57, 4.635]]}}, "run_times": ["melt and quench on the learned potential PET-MAD-S 1.6 (with VASP's single points, to correct its pressure), 6 runs (97 to 102 atoms): 6,179 to 6,649 s each on 4 vCPUs (AMD EPYC).", "r²SCAN+rVV10 relaxation in VASP, 6 runs (97 to 102 atoms): 513 to 5,658 s each on 16 vCPUs (AMD EPYC, Intel Xeon).", "r²SCAN response to a field in VASP, 4 runs (97 to 102 atoms): 791 to 1,255 s each on 16 vCPUs (AMD EPYC, Intel Xeon).", "r²SCAN+rVV10 force constants in VASP, 4 runs (97 to 102 atoms): 527 to 2,690 s each on 16 vCPUs (AMD EPYC, Intel Xeon).", "r²SCAN+rVV10 elastic constants in VASP, 6 runs (97 to 102 atoms): 1,153 to 4,804 s each on 16 vCPUs (AMD EPYC, Intel Xeon).", "HSE06 levels in VASP, 4 runs (97 to 102 atoms): 161 to 272 s each on 16 vCPUs (AMD EPYC, Intel Xeon).", "r²SCAN optical spectrum in VASP, 4 runs (97 to 102 atoms): 469 to 537 s each on 16 vCPUs (AMD EPYC)."]}